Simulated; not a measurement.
{"formula": "MnCu12Ga3", "space_group": "P4/mmm", "property": "electric field gradients and quadrupole couplings", "method": {"name": "r²SCAN", "program": "dft", "known_error": "In our tests on 74 crystals, none a known magnet or with a U, 83 quadrupole couplings lay typically 10% from the measured ones, but small ones can be far off, and in four salts with nearly degenerate d orbitals Fe's Mössbauer splittings were mostly 1.6 to 3 times too large."}, "notes": ["The gradients are for atoms at rest. Vzz is the tensor's principal value of largest size. A coupling is the size of eQVzz/h, for the isotope's tabulated quadrupole moment Q (Stone, IAEA, INDC(NDS)-0833, 2021). A site's number counts its element's sites in the structure's order.", "The gradients are those of the magnetic state, whose order, uneven filling of the orbitals or slight distortion can give a site a gradient or an asymmetry that the structure's symmetry forbids. Where it makes a site's atoms differ, the largest is given. An NQR line leaves out the hyperfine field of that order, which would split it.", "The remaining notes are on the crystal's structure and ground state.", "r²SCAN can give a metal moments that are too large, or that the real one lacks, and can choose the wrong order."], "caution": "Some of these results are doubtful; see the notes after them.", "structure": {"cell": {"a": 3.671, "c": 14.485}, "sites": [["Mn", "1a", 0, 0, 0], ["Cu", "1c", 0.5, 0.5, 0], ["Cu", "1d", 0.5, 0.5, 0.5], ["Cu", "2h", 0.5, 0.5, 0.2524], ["Cu", "4i", 0, 0.5, 0.1266], ["Cu", "4i", 0, 0.5, 0.3755], ["Ga", "1b", 0, 0, 0.5], ["Ga", "2g", 0, 0, 0.2501]], "relaxed_in": "r²SCAN", "starting_structure": "a calculated one from the Alexandria database"}, "values": {"sites": {"Mn": {"Vzz_1e21_V_per_m2": 0.99, "asymmetry": 0.0, "isotope": "55Mn", "quadrupole_coupling_size_MHz": 7.92, "highest_NQR_line_MHz": 2.38}, "Cu1": {"Vzz_1e21_V_per_m2": -0.21, "asymmetry": 0.0, "Vzz_axis": "along c", "isotope": "63Cu", "quadrupole_coupling_size_MHz": 1.14, "highest_NQR_line_MHz": 0.57}, "Cu2": {"Vzz_1e21_V_per_m2": -2.74, "asymmetry": 0.0, "Vzz_axis": "along c", "isotope": "63Cu", "quadrupole_coupling_size_MHz": 14.6, "highest_NQR_line_MHz": 7.29}, "Cu3": {"Vzz_1e21_V_per_m2": -2.51, "asymmetry": 0.0, "Vzz_axis": "along c", "isotope": "63Cu", "quadrupole_coupling_size_MHz": 13.4, "highest_NQR_line_MHz": 6.68}, "Cu4": {"Vzz_1e21_V_per_m2": -1.42, "asymmetry": 0.32, "Vzz_axis": "at right angles to c", "isotope": "63Cu", "quadrupole_coupling_size_MHz": 7.57, "highest_NQR_line_MHz": 3.85}, "Cu5": {"Vzz_1e21_V_per_m2": -3.17, "asymmetry": 0.03, "Vzz_axis": "at right angles to c", "isotope": "63Cu", "quadrupole_coupling_size_MHz": 16.8, "highest_NQR_line_MHz": 8.42}, "Ga1": {"Vzz_1e21_V_per_m2": null}, "Ga2": {"Vzz_1e21_V_per_m2": null}}}, "ground_state": {"method": "r²SCAN", "program": "dft", "energy_above_hull_meV_per_atom": 29, "magnetic_order": "antiferromagnetic"}, "notes_on_the_results": {"notes": ["In 10²¹ V/m², Vzz comes out as +0.72 (asymmetry 0.00) at Ga1 and −0.24 (asymmetry 0.00) at Ga2. That isn't given as a value, since it changes much with the k-points.", "At Cu1, a coarser mesh of k-points changes the gradient by 11%.", "At Cu2, a coarser mesh of k-points changes the gradient by 9%.", "At Cu3, a coarser mesh of k-points changes the gradient by 8%.", "At Cu5, a coarser mesh of k-points changes the gradient by 5%.", "By Löwdin's projections, Cu2's d orbitals hold 9.75 electrons, and dxy + dx²−y² − (dxz + dyz)/2 − dz² is −0.04, with z along the axis of Vzz; Cu3's d orbitals hold 9.76 electrons, and dxy + dx²−y² − (dxz + dyz)/2 − dz² is −0.05, with z along the axis of Vzz; Cu5's d orbitals hold 9.75 electrons, and dxy + dx²−y² − (dxz + dyz)/2 − dz² is −0.04, with z along the axis of Vzz. These counts move charge from anions to cations, so they compare only between sites with like neighbours, and to about 0.03 electron. A positive imbalance makes Vzz more positive, but uneven p orbitals, which aren't counted, often outweigh it.", "At Mn, a coarser mesh of k-points may change the gradient by up to a quarter, or by 0.04 × 10²¹ V/m² where it is small."]}, "run_times": {"this_property": ["r²SCAN single point with electric field gradients, 2 runs (32 atoms, spin-polarised): 59 s (256 k-points) and 1.7 min (128 k-points) on 16 vCPUs.", "r²SCAN single point (32 atoms, 800 k-points, spin-polarised): 5.9 min on 16 vCPUs (Intel Xeon).", "Together these used 2.3 vCPU-hours."]}}